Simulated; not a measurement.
{"formula": "MgTe", "space_group": "Cmcm", "property": "Bader charges", "method": {"name": "r²SCAN+rVV10, with Bader's analysis of the density", "program": "our DFT code", "known_error": "In our tests on over 100 crystals, our DFT code's and VASP's mean charges of an element differed by 0.01 e in the median, and by about 0.3 e at most, in perchlorates, where our DFT code's match a calculation with all the electrons."}, "notes": ["A Bader charge is not an oxidation state: in a salt it's usually smaller, and in an alloy it also counts how the atoms share the space.", "Our own script averages the atoms' charges, and gives any maximum of the density on a bond between two like atoms of a non-metal or metalloid to those atoms.", "The values leave out spin–orbit coupling.", "The remaining notes are on the crystal's structure and ground state.", "The gap in r²SCAN+rVV10 is typically 20 to 30% too narrow, by our tests.", "With spin–orbit coupling a gap in r²SCAN+rVV10 is usually too narrow, so it needn't be nearer the real one than the gap without."], "caution": "The crystal's structure or ground state is in some doubt; see the notes after the results.", "values": {"mean_charges_e": {"Mg": 1.6, "Te": -1.6}, "mean_basin_volumes_Å3": {"Mg": 7.3, "Te": 60.5}}, "structure": {"cell": {"a": 4.657, "b": 13.435, "c": 4.7}, "sites": [["Mg", "4c", 0, 0.2489, 0.25], ["Te", "4c", 0, 0.8677, 0.25]], "relaxed_in": "r²SCAN+rVV10", "starting_structure": "a calculated one from the Open Quantum Materials Database"}, "ground_state": {"method": "r²SCAN+rVV10", "program": "our DFT code", "energy_above_hull_meV_per_atom": 133, "magnetic_order": "none"}, "notes_on_the_results": {"notes": ["The basins leave out 8% of the cell, where the density is under 0.001 electrons per bohr³.", "The remaining notes are on the crystal's structure and ground state.", "The crystal lies 133 meV per atom above another structure of this formula, a measured one (COD 1538744) in space group P6_3mc."]}, "run_times": {"this_property": ["Our DFT code, r²SCAN+rVV10 single point with Bader charges (4 atoms, 270 k-points): 15 s on 4 vCPUs (Intel Xeon)."]}}